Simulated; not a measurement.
{"formula": "SnS", "space_group": "Pnma", "property": "sound speeds, the Debye temperature, and rough estimates of the thermal conductivity", "method": {"name": "Christoffel's equation for sound, starting from the crystal as relaxed in LDA", "program": "dft", "run_in": "LDA", "by_quantity": ["Debye temperature, longitudinal speed of sound, transverse speed of sound: LDA, from the elastic constants"], "in_general": "The elastic constants, from strained cells in the ground state's own method, give the speeds and the Debye temperature. Cahill's model gives the conductivity of a glass, and Slack's formula a rough one for the crystal, with no scattering calculated and the anharmonicity guessed from Poisson's ratio. In our test on 51 measured crystals, with r²SCAN's elastic constants, Slack's was typically off by a factor of 2.6, either way. The ground state's own program gives the stresses. Our own scripts fit the elastic constants to them, and apply the published formulas.", "caveats": ["LDA has no long-range dispersion forces, so any speed that rests on contacts between neutral layers, chains or molecules is unsure."]}, "notes": ["LDA has no long-range dispersion forces, so any speed that rests on contacts between neutral layers, chains or molecules is unsure."], "values": {"longitudinal_sound_speed_of_a_polycrystal_in_km/s": 3.82, "shear_sound_speed_of_a_polycrystal_in_km/s": 2.22, "Debye_mean_of_the_sound_speeds_in_km/s": 2.41, "highest_sound_speed_in_any_direction_in_km/s": 4.51, "lowest_sound_speed_in_any_direction_in_km/s": 1.58, "acoustic_impedance_of_a_polycrystal_in_MRayl": 21.1, "Debye_temperature_from_the_elastic_constants_in_K": 254, "least_lattice_thermal_conductivity_at_300_K_by_Cahill's_model_in_W/(m_K)": 0.55, "lattice_thermal_conductivity_at_300_K_by_Slack's_formula_in_W/(m_K)": 4.2}, "structure": {"cell": {"a": 10.973, "b": 3.952, "c": 4.188}, "sites": [["Sn", "4c", 0.1177, 0.25, 0.1102], ["S", "4c", 0.354, 0.25, 0.0266]], "relaxed_in": "LDA", "starting_structure": "a measured one from the Crystallography Open Database"}, "notes_on_the_results": {"notes": ["Sound, from the elastic constants by the DFT code's LDA: in a polycrystal 3.82 km/s lengthwise and 2.22 in shear, from a bulk modulus of 44.5 GPa, a shear modulus of 27.1 GPa and a density of 5.51 g/cm³. Its acoustic impedance is 21.1 MRayl.", "The three waves' speeds in km/s are 3.81, 2.27 and 2.23 along a; 4.21, 3.00 and 2.27 along b; 3.04, 3.00 and 2.23 along c. Over all directions they range from 1.58 to 4.51.", "Debye temperature: 254 K, from a mean speed of 2.41 km/s, which is over the single crystal's directions and weights the slowest waves most.", "Cahill's model gives 0.55 W/(m K) at 300 K for the conductivity that its lattice would have as a glass, which is roughly the least that it could have.", "Slack's formula gives 4.2 W/(m K) at 300 K, for 8 atoms in the primitive cell and a Grüneisen parameter of 1.49, which is only guessed from Poisson's ratio, 0.25. No scattering of phonons was calculated."]}, "run_times": {"this_calculation": ["LDA relaxation in a fixed cell for the elastic constants, 6 runs (8 atoms, 288 k-points): from 20 s to 28 s (both of those: 5 steps) on 16 vCPUs (AMD EPYC), summing to 2.5 min.", "LDA relaxation in a fixed cell for the elastic constants (8 atoms, 288 k-points, 1 step): 15 s on 4 vCPUs (AMD EPYC).", "Together these used 41 vCPU-minutes."]}}